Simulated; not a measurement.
{"formula": "LiCu5F12", "space_group": "Cmmm", "property": "relaxed structure and formation energy", "method": {"name": "r²SCAN", "program": "dft", "known_error": "On oxides and halides in our tests, it missed measured formation enthalpies by 0.07 eV per atom and volumes by 1% on average. Its competing phases and elements may have used any of our builds. Put on one zero, their energies agreed within 0.13 meV per atom in nine of ten, but about one magnetic run in fifty ended in another state."}, "notes": ["DFT took every step of the relaxation. No distortion of lower symmetry was looked for, except any that an order of spins or orbitals brings, so the crystal may be unstable against one.", "The hull is built from a list of measured and predicted phases of these elements, in the same method. Most of those were relaxed by a learned potential and then loosely by DFT, which in a few left the potential's cell as it was.", "In our tests the cohesive energies of 22 transition metals missed by 0.4 eV per atom on average, and a compound carries its elements' errors in proportion.", "The states at the Fermi level are averaged over about 0.1 eV.", "A label such as Cu1 counts that element's sites, in the structure's order.", "The formation energy is relative to bcc Li, fcc Cu and F₂ molecules.", "Our list of phases has no other structure of this formula, so none was compared.", "Without a U, r²SCAN can turn an insulating oxide or halide with moments into a metal.", "r²SCAN can give a metal moments that are too large, or that the real one lacks, and can choose the wrong order."], "caution": "Some of these results are doubtful; see the notes after them.", "values": {"formation_energy_eV_per_atom": -1.949, "energy_above_hull_meV_per_atom": 17, "cohesive_energy_eV_per_atom": 3.7, "band_gap_eV": 0.0, "states_at_fermi_level_per_eV_per_atom": 0.29, "unenhanced_sommerfeld_coefficient_mJ_per_K2_per_mol_of_atoms": 0.68, "density_g_per_cm3": 4.57, "volume_Å3_per_atom": 11.16, "magnetic_order": "ferromagnetic", "kind_of_order_is_decided_in_this_method": false, "net_moment_μB_per_formula_unit": 6.0, "dimensions_of_bonding": 3, "is_polar": false, "nearest_neighbours_Å": {"Cu–F": 1.88, "Li–F": 2.0}, "neighbours": {"Li": "6 F (4 at 2.00 and 2 at 2.13 Å) [LiF₆ octahedron, angles 81 to 99°]", "Cu1, Cu2 and Cu3": "6 F at 1.88 to 2.13 Å [CuF₆ octahedron, uneven bonds, angles 79 to 98°]", "F1 and F3": "3 Cu at 1.94 to 2.13 Å", "F2": "2 Cu at 1.92 Å (97° apart) and 1 Li at 2.13 Å", "F4": "2 Cu at 1.88 and 2.06 Å and 1 Li at 2.00 Å"}, "shortest_distances_of_other_pairs_Å": {"Cu–Cu": 2.89, "Li–Cu": 2.89}, "lowest_mixture_of_other_formulas": [{"formula": "CuF2", "space_group": "P2_1/c", "share_of_atoms": 0.5, "formation_energy_eV_per_atom": -1.833, "structure_is_from": "the Materials Project"}, {"formula": "LiCu2F6", "space_group": "P4_2/mnm", "share_of_atoms": 0.5, "formation_energy_eV_per_atom": -2.099, "structure_is_from": "the Materials Project"}], "energy_above_that_mixture_meV_per_atom": 17, "lower_form_from_a_second_start": {"space_group": "P-1", "cell": {"a": 4.536, "b": 4.57, "c": 9.501, "alpha": 94.31, "beta": 90.52, "gamma": 90.31}, "sites": [["Li", "1a", 0, 0, 0], ["Cu", "1h", 0.5, 0.5, 0.5], ["Cu", "2i", 0.0021, 0.0138, 0.3244], ["Cu", "2i", 0.4979, 0.5093, 0.1612], ["F", "2i", 0.1988, 0.2091, 0.4864], ["F", "2i", 0.2018, 0.1944, 0.827], ["F", "2i", 0.2079, 0.2202, 0.1617], ["F", "2i", 0.3004, 0.7196, 0.3202], ["F", "2i", 0.3023, 0.6899, 0.6636], ["F", "2i", 0.3079, 0.6923, 0.995]]}}, "structure": {"cell": {"a": 6.709, "b": 6.803, "c": 8.804}, "sites": [["Li", "2a", 0, 0, 0], ["Cu", "2c", 0.5, 0, 0.5], ["Cu", "4k", 0, 0, 0.3284], ["Cu", "4l", 0, 0.5, 0.1639], ["F", "4h", 0.1857, 0, 0.5], ["F", "4i", 0, 0.3136, 0], ["F", "8n", 0, 0.3134, 0.3336], ["F", "8o", 0.1932, 0, 0.173]], "relaxed_in": "r²SCAN", "before_relaxation": {"source": "a calculated one from the Materials Project", "space_group": "Cmmm", "cell": {"a": 6.674, "b": 6.752, "c": 8.827}, "sites": [["Li", "2a", 0, 0, 0], ["Cu", "2c", 0.5, 0, 0.5], ["Cu", "4k", 0, 0, 0.3281], ["Cu", "4l", 0, 0.5, 0.164], ["F", "4h", 0.1867, 0, 0.5], ["F", "4i", 0, 0.3117, 0], ["F", "8n", 0, 0.312, 0.3335], ["F", "8o", 0.1939, 0, 0.1721]]}}, "notes_on_the_results": {"notes": ["A second start reached a lower form with another magnetic state, so the kind of order isn't decided.", "Through its 6 F, Li shares edges with 2 Cu, and corners with 8 Cu. Through its 6 F, Cu1 shares edges with 2 Cu, and corners with 8 Cu (Cu–F–Cu 130 to 132°). Through its 6 F, Cu2 shares edges with 1 Li and 1 Cu, and corners with 8 Cu (Cu–F–Cu 129 to 136°). Through its 6 F, Cu3 shares edges with 2 Cu, and corners with 4 Li and 4 Cu (Cu–F–Cu 129 to 136°).", "Started from a learned potential's guess instead, DFT relaxes the crystal into another form, with space group P-1 and 10.91 Å³ per atom, which is 4 meV per atom lower. That form is antiferromagnetic, with moments of up to 0.95 μB within atomic spheres.", "Neighbours in that form: Li has 6 F (2 at 1.99, 2 at 2.00 and 2 at 2.14 Å) [LiF₆ octahedron, angles 80 to 100°]. Cu1 has 6 F (2 at 1.90, 2 at 1.95 and 2 at 2.23 Å) [CuF₆ octahedron, uneven bonds, angles 77 to 103°]. Cu2 has 6 F at 1.89 to 2.32 Å [CuF₆ octahedron, uneven bonds, angles 76 to 100°]. Cu3 has 6 F at 1.86 to 2.15 Å [CuF₆ octahedron, uneven bonds, angles 78 to 101°]. F1 and F4 have 3 Cu (2 at 1.90 to 1.96 and 1 at 2.23 to 2.32 Å, the nearest two 131° apart). F2 has 2 Cu at 1.89 and 1.91 Å (134° apart) and 1 Li at 2.14 Å. F3 has 2 Cu at 1.86 and 2.09 Å and 1 Li at 2.00 Å. F5 has 3 Cu (1 at 1.94, 1 at 1.95 and 1 at 2.15 Å). F6 has 2 Cu at 1.91 and 2.03 Å and 1 Li at 1.99 Å. The shortest Cu–Cu distance is 3.06 Å and Li–Cu 3.08 Å.", "The other values and the later notes are of the crystal, and not of that form.", "The magnetic order is undecided, since the lowest states are too close to rank with confidence."]}, "run_times": {"relaxation_and_ground_state": ["r²SCAN single point, 27 runs (18 atoms): from 12 s (100 k-points, light settings) to 40 s (100 k-points, spin-polarised, light settings) on 4 vCPUs, summing to 10 min.", "r²SCAN single point, 59 runs (spin-polarised): from 7 s (36 atoms, 54 k-points, light settings) to 2.2 min (36 atoms, 256 k-points) on 16 vCPUs, summing to 28 min.", "r²SCAN relaxation, 9 runs (spin-polarised): from 19 s (18 atoms, 72 k-points, 4 steps) to 2.5 min (36 atoms, 96 k-points, 8 steps) on 16 vCPUs (Intel Xeon), summing to 9.1 min.", "r²SCAN single point with band energies, 2 runs (18 atoms, 512 k-points, spin-polarised): 39 s (bands at 24 k-points) and 47 s (bands at 187 k-points) on 16 vCPUs (Intel Xeon).", "Together these used 11 vCPU-hours."]}}